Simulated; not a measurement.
{"formula": "Li2CoW2O8", "space_group": "P-1", "property": "magnetic ground state among collinear orders", "method": {"name": "r²SCAN+U (U = 2.3 eV on Co and 3 eV on W)", "program": "dft", "known_error": "On oxides and halides with a U in our tests, it told rightly whether a magnet has a net moment or is an antiferromagnet in 158 of 184, missed measured ordered moments by 0.3 μB on average, and gave an order to 10 of 11 that really have none. Its competing phases and elements may have used one too. Put on one zero, their energies agreed within 0.13 meV per atom in nine of ten, but about one magnetic run in fifty ended in another state."}, "notes": ["The moments are spins alone, and a site's is that within a sphere whose radius is about 0.4 of its atom's shortest bond.", "The values with spin–orbit coupling rest on a further run, with no atom moved and the spins started along c. All the others leave it out.", "In our tests on oxides, the gap in r²SCAN with a U missed measured ones by 0.5 eV on average, and was about as often too wide as too narrow."], "caution": "Some of these results are doubtful; see the notes after them.", "structure": {"cell": {"a": 4.924, "b": 5.623, "c": 5.865, "alpha": 108.88, "beta": 91.54, "gamma": 115.61}, "sites": [["Li", "2i", 0.4692, 0.9301, 0.2549], ["Co", "1a", 0, 0, 0], ["W", "2i", 0.2366, 0.4657, 0.6658], ["O", "2i", 0.0137, 0.7522, 0.1922], ["O", "2i", 0.0507, 0.7215, 0.6663], ["O", "2i", 0.4571, 0.2769, 0.5432], ["O", "2i", 0.4697, 0.2414, 0.0781]], "relaxed_in": "r²SCAN+U (U = 2.3 eV on Co and 3 eV on W)", "starting_structure": "a measured one from the Crystallography Open Database"}, "values": {"magnetic_order": "antiferromagnetic", "kind_of_order_is_decided_in_this_method": true, "net_moment_μB_per_formula_unit": 0.0, "site_moments_μB": {"Co": [2.61, -2.61]}, "with_spin_orbit": {"sizes_of_spin_moments_μB": {"Co": 2.61}}, "without_it_on_the_same_k_points": {"sizes_of_spin_moments_μB": {"Co": 2.61}}, "list_of_orders": [{"order": "the ground state's order (spins opposed in all of the Co–Co pairs at 4.92 Å, none at 5.62 Å, all at 5.65 Å and all at 5.87 Å)", "energy_meV_per_magnetic_atom": -3.2}, {"order": "spins opposed in all of the Co–Co pairs at 4.92 Å, all at 5.62 Å, none at 5.65 Å and none at 5.87 Å", "energy_meV_per_magnetic_atom": -3.0}, {"order": "spins opposed in none of the Co–Co pairs at 4.92 Å, all at 5.62 Å, all at 5.65 Å and none at 5.87 Å", "energy_meV_per_magnetic_atom": -2.4}, {"order": "spins opposed in none of the Co–Co pairs at 4.92 Å, none at 5.62 Å, none at 5.65 Å and all at 5.87 Å", "energy_meV_per_magnetic_atom": -2.0}, {"order": "parallel spins", "energy_meV_per_magnetic_atom": 0}]}, "ground_state": {"method": "r²SCAN+U", "program": "dft", "energy_above_hull_meV_per_atom": 0}, "notes_on_the_results": {"notes": ["By their coarse meshes of k-points, the list's energies can be several meV off.", "Spins are opposed in all of the Co–Co pairs at 4.92 Å and in none at 5.62 Å. The spins form alternating (1 0 −1) layers, 3.8 Å apart.", "This is the lowest state found from nine collinear starts. The list's distances and energies, per Co, are from rougher runs with fewer k-points, on the structure relaxed from parallel spins. With the full k-points, and relaxed only where that promised a gain, this state lies 3.1 meV per Co below parallel spins. Relaxing this order promised next to no gain, so its structure is the one to which the parallel start relaxed. The list leaves out further states, from −0.7 up.", "The electrons with a U may settle in several states, and this is the lowest that a search found in this cell."]}}